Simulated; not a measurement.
{"formula": "CsPdHg3", "space_group": "Pm-3m", "property": "plasma frequency and Fermi velocity", "method": {"name": "r²SCAN", "program": "The DFT code and BoltzTraP2 26.3.1", "known_error": "In our tests on 28 metals, its plasma frequencies missed the measured ones by 13% in the median and were mostly too high, most of all in the magnets Fe and FeSn, at 1.7 and 2.6 times the measured."}, "notes": ["BoltzTraP2 interpolated the bands from 330 irreducible k-points. The sums over the Fermi surface are at 300 K, without spin–orbit coupling. The plasma frequency is Drude's, unscreened. All electrons are taken to have one mean free path λ, which isn't calculated. Correlations that make electrons heavier are left out."], "values": {"plasma_frequency_eV": 4.7, "rms_fermi_velocity_1e5_m_per_s": 8.63, "resistivity_times_mean_free_path_1e-16_ohm_m2": 20.9}, "structure": {"cell": {"a": 5.386}, "sites": [["Cs", "1a", 0, 0, 0], ["Pd", "1b", 0.5, 0.5, 0.5], ["Hg", "3c", 0, 0.5, 0.5]], "relaxed_in": "r²SCAN", "starting_structure": "a calculated one from the Open Quantum Materials Database"}, "ground_state": {"method": "r²SCAN", "program": "dft", "energy_above_hull_meV_per_atom": 0, "magnetic_order": "none"}, "notes_on_the_results": {"notes": ["On their own k-mesh, these sums have 0.36 states per eV and atom at the Fermi level."]}, "run_times": {"this_property": ["r²SCAN single point with band energies, 3 runs (5 atoms, 250 k-points): from 10 s (bands at 28 k-points) to 24 s (bands at 140 k-points) on 4 vCPUs (Intel Xeon), summing to 46 s.", "r²SCAN single point with band energies, 4 runs (5 atoms, 250 k-points): from 9 s to 15 s (both of those: bands at 320 k-points) on 16 vCPUs (Intel Xeon), summing to 49 s.", "BoltzTraP2, band interpolation and Boltzmann transport, 4 runs (5 atoms, 5 bands): from 9 s (60 irreducible k-points) to 11 s (330 irreducible k-points) on 4 vCPUs (Intel Xeon), summing to 41 s.", "Together these used 19 vCPU-minutes."]}}